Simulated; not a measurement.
{"formula": "Ce3PN5", "space_group": "I4/mcm", "property": "electric field gradients and quadrupole couplings", "method": {"name": "r²SCAN", "program": "dft", "known_error": "In our tests on 74 crystals, none a known magnet or with a U, 83 quadrupole couplings lay typically 10% from the measured ones, but small ones can be far off, and in four salts with nearly degenerate d orbitals Fe's Mössbauer splittings were mostly 1.6 to 3 times too large."}, "notes": ["The gradients are for atoms at rest. Vzz is the tensor's principal value of largest size. A coupling is the size of eQVzz/h, for the isotope's tabulated quadrupole moment Q (Stone, IAEA, INDC(NDS)-0833, 2021). A site's number counts its element's sites in the structure's order.", "Spin–orbit coupling is left out, which can move the gradients at and beside Ce. In our tests it moved some heavy elements' by next to nothing, and Bi's in Bi₂Se₃ by over half.", "The remaining notes are on the crystal's structure and ground state.", "r²SCAN leaves the 4f electron of trivalent Ce at the Fermi level, which can make an insulator a metal. A partly filled 4f shell has several states in r²SCAN, and a calculation can end in one that is up to 0.1 eV per atom above the lowest.", "Beside the open 4f shell of trivalent Ce, Eu or Yb, the gap in r²SCAN usually opens at the 4f levels, and was 4 to 8 times too narrow in our tests on five oxides.", "r²SCAN can choose the wrong magnetic order, or give one to a crystal that really has none."], "values": {"sites": {"Ce1": {"Vzz_1e21_V_per_m2": null}, "Ce2": {"Vzz_1e21_V_per_m2": null}, "P": {"Vzz_1e21_V_per_m2": -1.31, "asymmetry": 0.07}, "N1": {"Vzz_1e21_V_per_m2": 1.44, "asymmetry": 0.15, "Vzz_axis": "along c (towards a neighbouring Ce)", "isotope": "14N", "quadrupole_coupling_size_MHz": 0.713, "highest_NQR_line_MHz": 0.562}, "N2": {"Vzz_1e21_V_per_m2": -1.75, "asymmetry": 0.75, "isotope": "14N", "quadrupole_coupling_size_MHz": 0.866, "highest_NQR_line_MHz": 0.812}}}, "structure": {"cell": {"a": 6.651, "c": 10.865}, "sites": [["Ce", "4a", 0, 0, 0.25], ["Ce", "8h", 0.179, 0.679, 0], ["P", "4b", 0, 0.5, 0.25], ["N", "4c", 0, 0, 0], ["N", "16l", 0.1361, 0.6361, 0.3462]], "relaxed_in": "r²SCAN", "starting_structure": "a calculated one from the Alexandria database"}, "ground_state": {"method": "r²SCAN", "program": "dft", "energy_above_hull_meV_per_atom": 0, "magnetic_order": "ferromagnetic"}, "notes_on_the_results": {"notes": ["In 10²¹ V/m², Vzz comes out as −4.5 (asymmetry 0.09) at Ce1 and +10.1 (asymmetry 0.51) at Ce2. That isn't given as a value, since the f shell may be partly filled, and this calculation can't be relied on for which of its orbitals are filled.", "By Löwdin's projections, N1's p orbital along the axis of Vzz holds 1.35 electrons, and the two across it 1.36 each on average; N2's p orbital along the axis of Vzz holds 1.48 electrons, and the two across it 1.40 each on average. These counts move charge from anions to cations, so they compare only between sites with like neighbours, and to about 0.03 electron. In our tests an imbalance of under 0.2 electron followed the gradient poorly.", "The gradients are those of the magnetic state, whose order, uneven filling of the orbitals or slight distortion can give a site a gradient or an asymmetry that the structure's symmetry forbids. Where it makes a site's atoms differ, the largest is given. Vzz runs from +9.6 to +10.1 at Ce2. An NQR line leaves out the hyperfine field of that order, which would split it."]}, "run_times": {"this_property": ["r²SCAN single point with electric field gradients (18 atoms, 6×6×6 k-mesh, spin-polarised): 44 s on 16 vCPUs (AMD EPYC).", "r²SCAN single point (18 atoms, 6×6×6 k-mesh, spin-polarised): 51 s on 16 vCPUs (AMD EPYC).", "Together these used 25 vCPU-minutes."]}}